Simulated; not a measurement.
{"step": "Al(N(CH3)2)3Cl* → Al(N(CH3)2)2Cl* + N(CH3)2*", "face": "η₂-CuAl(001)", "about": "Part of a network of reactions for the thermal atomic layer deposition of CuAl on itself. The slab was cut from the crystal at rev-vdW-DF2's lattice (a = 12.064, b = 4.085, c = 6.914 Å), and is 11.3 Å thick, with its lowest 70% of atoms held and Al and Cu outermost. That cell is monoclinic, with β = 124.9°. In rev-vdW-DF2 it had the lowest surface energy of 43 endings of 6 low-index faces that aren't polar, each in its smallest cell, at chemical potentials midway between those of the film's equilibria with its two neighbouring solids. In rev-vdW-DF2's tests of this slab with Cl, CO and an adatom, a finer k-mesh than the energies' moved an energy of adsorption by up to 0.02 eV (1.6%), a wider cell (where the site was the same) by 0.01 eV (1.1%), and more held layers by 0.05 eV (3.6%), where the percentages are of those energies' mean size. The film is taken to be this form of the crystal, though it may grow in another, or be amorphous.", "method": "Plane-wave PAW DFT in our DFT code. rev-vdW-DF2 made the structures and vibrations, from starts that learned potentials proposed, and r²SCAN+rVV10, optB88-vdW and RPBE are single points on those structures. optB88-vdW is close kin to rev-vdW-DF2, so their agreement shows little, and RPBE has no dispersion, so it binds large fragments too weakly. A star marks what is adsorbed. Each fragment is alone in its cell on a clean face, where a film that grows is crowded and rough. Energies are electronic, with no zero-point energy unless they say so. The slab is Al72Cu66, with its lowest 96 atoms held, in a cell of 1.48 nm² by 30 Å, with a dipole correction. Its k-mesh is 2×2 shifted for structures and 3×3 shifted for energies, which are extrapolated from a Gaussian smearing of 0.2 eV. Each energy had a search for lower electronic states. rev-vdW-DF2's also tested for a magnet, and the other methods have spin only where it found one. Wavenumbers are with the slab held still, so by the reduced mass the stretch of a bond to one of its atoms is too low, by up to about half where that atom is much the lighter. Reactants and products are each at their lowest found, and apart, from runs that aren't among those timed here. Atoms count as bonded within 1.22 times the sum of their covalent radii plus 0.1 Å, and hollows of different stacking aren't told apart.", "search": "The learned potential PET-MAD began 18 scans and 40 guesses with the bonds half made, and refined the lowest, which it also tried at 24 other places. Another learned potential climbed from 32 copies of the lowest tops. DFT tried 4 of the lowest paths, and a lower one may exist. Moves between sites and conformers are taken to be faster than the step. One calculator jumped between all these structures, which is the likely cause of any warning on its trajectory's energy.", "known_errors": ["Against 15 barriers of small molecules on Ru, Rh, Ir and NiAl, derived from measurements (three are those of functionals that match molecular beams, one of them RPBE), the mean absolute error was 0.41 eV (46% of the mean size) in rev-vdW-DF2, 0.50 (55%) in r²SCAN+rVV10, 0.35 (39%) in optB88-vdW and 0.16 (18%) in RPBE. On average rev-vdW-DF2 put the 7 from the gas 0.56 eV (77%) too low, the 5 splittings on the surface 0.29 eV (31%) too low and the 3 recombinations 0.28 eV (22%) too high. In rev-vdW-DF2, 29 differences between them of over 0.2 eV (0.87 on average) were 58% off, and 86% had the right sign. So rev-vdW-DF2 missed our pass mark (0.2 eV and 25%, with differences under 50% off and 85% right in sign). RPBE met it. Trends between faces are barely tested. No measured case had a halogen, a precursor or a large ligand, or was on Mo or a silicide.", "In all 26 whole reactions that were checked against tabulated enthalpies (of metal halides, carbonyls and RuO₄), all four methods put the way from the gaseous precursor to the film too far uphill, by a mean 1.6 to 1.9 eV a molecule (47% to 57% of the mean size). Their spread doesn't show this error, and how it's shared among the steps is unknown.", "A random 162 steps were searched again on PET-MAD alone, about three times as hard and from another seed. In rev-vdW-DF2 its top was over 0.1 eV lower (about 14% of a typical barrier) in 24, and that much higher in 11. Only 10 of the lower ones were converged saddles that lead to the products, and those were at most 0.5 eV lower.", "As a test of the program alone, VASP made r²SCAN+rVV10 single points on the same structures for 1099 steps of smaller fragments without spin. Its barriers differed from our DFT code's by a mean 0.004 eV (0.6% of their mean size), and by at most 0.03."], "outcome": "The top is a saddle that was converged on DFT's forces, with a negative curvature along its mode. DFT relaxations from its two sides gave the structures before and after it. Those could stop at 0.05 eV/Å, so either may be a shelf and no true minimum. It's the highest point of a path of several stages, not all of which DFT followed. The reactants are still whole on both sides of this saddle, so it only changes how they're bound. A further search went on from there towards the products, and its top lies 0.43 eV lower in rev-vdW-DF2.", "top_above_the_reactants_eV": {"rev-vdW-DF2": 0.83, "r²SCAN+rVV10": 0.98, "optB88-vdW": 0.83, "RPBE": 0.73, "range": "0.25 eV, 30% of their mean size (0.15 eV without RPBE)"}, "reaction_energy_eV": {"rev-vdW-DF2": -0.24, "r²SCAN+rVV10": 0.05, "optB88-vdW": -0.29, "RPBE": -0.5, "range": "0.55 eV, 204% of their mean size (0.34 eV without RPBE)", "signs": "differ"}, "rates": {"about": "By transition-state theory, at kT/h over the highest in free energy of the top and the two sides, with no tunnelling, diffusion or count of equivalent paths. Where two fragments meet, a constant is per site, and is to be multiplied by both coverages. The adsorbate's atoms vibrate harmonically on a rigid slab, with imaginary modes and those under 50 cm⁻¹ raised to that, which understates the entropy of what is loosely bound.", "°C": [200, 300, 400], "forward": {"rev-vdW-DF2_zero_point_change_to_the_top_eV": -0.07, "rev-vdW-DF2_prefactor_over_the_top_at_300_°C_per_s": "1.4e+13", "log10_rate_constant_per_s": {"rev-vdW-DF2": [5.0, 6.4, 7.5], "r²SCAN+rVV10": [3.4, 5.2, 6.4], "optB88-vdW": [5.0, 6.5, 7.5], "RPBE": [6.0, 7.3, 8.2], "range": [2.6, 2.1, 1.8], "range_without_RPBE": [1.6, 1.3, 1.1]}}, "backward": {"rev-vdW-DF2_zero_point_change_to_the_top_eV": 0.01, "rev-vdW-DF2_prefactor_over_the_top_at_300_°C_per_s": "3.9e+12", "log10_rate_constant_per_s": {"rev-vdW-DF2": [1.1, 3.1, 4.5], "r²SCAN+rVV10": [2.6, 4.4, 5.6], "optB88-vdW": [0.6, 2.7, 4.1], "RPBE": [-0.6, 1.7, 3.3], "range": [3.2, 2.7, 2.3], "range_without_RPBE": [2.0, 1.7, 1.5]}}}, "in_rev-vdW-DF2": {"apart": {"Al(N(CH3)2)3Cl*": "N to 1 Al (×3)", "Al(N(CH3)2)2Cl*": "Al to 1 Al; N to 1 Al (×2)", "N(CH3)2*": "N to 2 Al"}, "along_the_path": {"before": {"eV_against_the_top_on_the_structures_mesh": -0.23, "parting_Al1–N6_Å": 1.99, "bonded": "Al to 2 Al and 1 Cu; N to 1 Al (×2); N to 1 Cu"}, "top": {"eV_against_the_top_on_the_structures_mesh": 0.0, "parting_Al1–N6_Å": 2.03, "bonded": "Al to 2 Al and 1 Cu; N to 1 Al (×2)"}, "after": {"eV_against_the_top_on_the_structures_mesh": -0.43, "parting_Al1–N6_Å": 2.17, "bonded": "Al to 2 Al and 1 Cu; N to 1 Al (×3)"}}, "at_the_top": {"bonds_to_the_slab_Å": {"Al1–Cu(s)": [2.97], "Al1–Al(s)": [3.06, 3.15], "N6–Al(s)": [2.01], "N15–Al(s)": [2.02]}, "own_bonds_Å": {"Al1–N6": 2.03, "C2–N6": 1.49, "N6–C7": 1.49, "Al1–N15": 1.98, "C11–N15": 1.49, "N15–C16": 1.49, "Al1–N24": 1.92, "C20–N24": 1.47, "N24–C25": 1.48, "Al1–Cl29": 2.19}, "bader_charge_e": -1.0, "bader_charges_e": {"Al1": 2.38, "C2": 0.27, "N6": -1.48, "C7": 0.27, "C11": 0.27, "N15": -1.5, "C16": 0.28, "C20": 0.3, "N24": -1.34, "C25": 0.29, "Cl29": -0.81}, "work_function_eV": {"clean": 4.1, "with_it": 3.99}, "d_band_centre_of_the_bonded_atoms_when_clean_eV": -3.42, "largest_move_of_a_slab_atom_Å": 0.37, "wavenumbers_cm-1": "35i 53 64 84 97 109 116 154 160 169 180 196 207 213 218 224 233 240 242 243 257 309 326 332 348 406 414 437 466 495 513 547 563 865 876 887 994 999 1020 1064 1072 1074 1081 1087 1097 1110 1140 1143 1188 1190 1192 1372 1376 1378 1399 1402 1407 1408 1415 1419 1426 1433 1435 1444 1446 1451 1453 1458 1463 2868 2877 2898 2899 2909 2909 2916 2927 2961 2964 2969 2970 2983 2989 2998 2999 3019 3046", "structure_Å": "Al1 0.00 0.00 2.70; C2 -2.66 1.29 3.00; H3 -2.52 1.17 4.09; H4 -3.73 1.26 2.76; H5 -2.27 2.26 2.69; N6 -1.98 0.19 2.26; C7 -2.69 -1.06 2.64; H8 -2.52 -1.31 3.70; H9 -2.36 -1.90 2.01; H10 -3.78 -0.93 2.48; C11 0.44 2.85 2.75; H12 0.35 2.78 3.85; H13 -0.55 3.04 2.31; H14 1.08 3.71 2.49; N15 1.03 1.61 2.19; C16 2.42 1.56 2.72; H17 2.93 2.52 2.52; H18 3.00 0.78 2.21; H19 2.42 1.37 3.81; C20 0.26 -2.80 3.00; H21 0.12 -2.74 4.10; H22 -0.74 -2.90 2.54; H23 0.81 -3.73 2.78; N24 0.98 -1.64 2.47; C25 2.35 -1.69 3.03; H26 2.39 -1.36 4.09; H27 2.72 -2.73 2.99; H28 3.05 -1.08 2.45; Cl29 -0.09 0.17 4.88; Al(s) 0.83 1.52 0.18; Cu(s) 0.05 -0.86 -0.15; Al(s) -1.94 0.53 0.27"}}, "notes": ["Whatever has over nine atoms other than H is in a wider cell than the rest. Each energy is taken against its own cell's clean slab."], "run_times": ["a search for a fragment's poses with the learned potential PET-MAD (167 atoms): 1,520 s on 16 vCPUs (AMD EPYC).", "a search for a step's saddles with the learned potential PET-MAD, 2 runs (167 atoms): 2,085 to 3,548 s each on 16 vCPUs (AMD EPYC, Intel Xeon).", "rev-vdW-DF2 search for a saddle and its ends in our DFT code, with the learned potential PET-MAD choosing the steps, 3 runs (167 atoms): 849 to 4,481 s each on 16 vCPUs (AMD EPYC, Intel Xeon).", "rev-vdW-DF2 relaxation of a slab in our DFT code (138 atoms): 83 s on 16 vCPUs (AMD EPYC).", "rev-vdW-DF2 single point on a slab in our DFT code, with a search for lower electronic states, 2 runs (138 atoms): 58 to 892 s each on 16 vCPUs (AMD EPYC, Intel Xeon).", "r²SCAN+rVV10 single point on a slab in our DFT code, with a search for lower electronic states, 2 runs (138 to 167 atoms): 311 to 320 s each on 16 vCPUs (AMD EPYC).", "optB88-vdW single point on a slab in our DFT code, with a search for lower electronic states, 2 runs (138 to 167 atoms): 97 to 238 s each on 16 vCPUs (AMD EPYC, Intel Xeon).", "RPBE single point on a slab in our DFT code, with a search for lower electronic states, 2 runs (138 to 167 atoms): 114 to 166 s each on 16 vCPUs (AMD EPYC, Intel Xeon).", "searches for saddles and their ends with a learned potential, and not DFT (167 atoms): 21 s on one shared H100.", "a run of our DFT code that needed more memory (167 atoms): 1,597 s on 16 vCPUs (Intel Xeon).", "rev-vdW-DF2 single point on a slab in our DFT code, with a search for lower electronic states (167 atoms): 292 s on 32 vCPUs (AMD EPYC).", "rev-vdW-DF2 force constants of an adsorbate by finite differences in our DFT code, 5 runs (167 atoms): 1,469 to 3,185 s each on 16 vCPUs (AMD EPYC, Intel Xeon)."]}